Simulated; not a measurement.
{"formula": "ZnIn2Te2Se2", "space_group": "P1", "property": "quasiparticle band gap", "method": {"name": "G₀W₀ from r²SCAN, without phonons or spin–orbit coupling, but for the values that name the coupling", "program": "dft", "known_error": "In our tests on 16 semiconductors with heavy atoms, none an oxide, G₀W₀ from r²SCAN missed the measured band gap by 0.2 eV on average without spin–orbit coupling, and by 0.13 with it."}, "notes": ["For the gap with spin–orbit coupling, each band edge is moved as the coupling moves it in r²SCAN.", "The DFT code gives the quasiparticle levels, and our own scripts extrapolate them in plane waves and k-points and interpolate them onto a denser mesh of k-points."], "values": {"band_gap_eV": 1.88, "gap_type": "direct", "valence_top_at": "Γ", "conduction_bottom_at": "Γ", "least_direct_gap_eV": 1.88, "numerical_error_eV": 0.07, "quasiparticle_weight_at_valence_top": 0.77, "quasiparticle_weight_at_conduction_bottom": 0.79, "gap_between_the_same_states_in_r²SCAN_eV": 1.27, "gap_between_the_same_states_with_bare_exchange_eV": 6.6, "band_gap_with_spin_orbit_eV": 1.75, "least_direct_gap_with_spin_orbit_eV": 1.75}, "structure": {"cell": {"a": 5.873, "b": 5.975, "c": 7.273, "alpha": 113.28, "beta": 113.78, "gamma": 89.95}, "sites": [["Zn", "1a", 0, 0, 0], ["In", "1a", 0.5018, 0.4708, 0.0062], ["In", "1a", 0.7307, 0.2332, 0.5034], ["Te", "1a", 0.1323, 0.6365, 0.7302], ["Te", "1a", 0.9264, 0.8531, 0.2739], ["Se", "1a", 0.344, 0.367, 0.2568], ["Se", "1a", 0.6118, 0.0805, 0.7504]], "relaxed_in": "r²SCAN+rVV10", "starting_structure": "a calculated one from the Open Quantum Materials Database"}, "ground_state": {"method": "r²SCAN+rVV10", "program": "dft", "energy_above_hull_meV_per_atom": 10, "band_gap_eV": 1.24, "band_gap_with_spin_orbit_eV": 1.1, "magnetic_order": "none"}, "notes_on_the_results": {"notes": ["G₀W₀ starts from r²SCAN without rVV10, whose gap on this structure is 1.27 eV.", "On 36 k-points, with the screening and the empty bands cut off at 100 eV, G₀W₀'s gap is an unconverged 1.84 eV. Extrapolating the mesh, from 16 and 36 points, changes that by +0.05 eV. Extrapolating the basis, by runs with harder PAW files and cutoffs of up to 260 eV on a coarser mesh, and by a remainder that is fitted to higher cutoffs in small cells, changes it by −0.01 eV. The numerical error is about ±0.07 eV, mostly from the basis."]}, "run_times": {"this_property": ["G₀W₀@r²SCAN quasiparticle energies with their ground state, 4 runs (7 atoms): from 15 s (4 k-points, 529 bands, 100 eV screening cutoff) to 78 s (16 k-points, 529 bands, 100 eV screening cutoff) on 4 vCPUs (Intel Xeon), summing to 2.8 min.", "G₀W₀@r²SCAN quasiparticle energies with their ground state, 2 runs (7 atoms): 66 s (36 k-points, 529 bands, 100 eV screening cutoff) and 69 s (4 k-points, 2,069 bands, 260 eV screening cutoff) on 16 vCPUs (Intel Xeon).", "r²SCAN+rVV10 single point with band energies, 2 runs (7 atoms, 48 k-points): 13 s (bands at 2 k-points) and 18 s (bands at 20 k-points) on 4 vCPUs (Intel Xeon).", "r²SCAN single point (7 atoms, 48 k-points): 12 s on 4 vCPUs (AMD EPYC).", "r²SCAN single point (7 atoms, 225 k-points): 13 s on 16 vCPUs (AMD EPYC).", "r²SCAN single point with band energies (7 atoms, 48 k-points, bands at 196 k-points): 17 s on 16 vCPUs (AMD EPYC).", "r²SCAN single point with band energies (7 atoms, 48 k-points, bands at 7 k-points): 13 s on 4 vCPUs (AMD EPYC).", "r²SCAN+SOC single point with band energies (7 atoms, 48 k-points, with a search for the band edges over many further k-points): 35 s on 16 vCPUs (Intel Xeon).", "r²SCAN single point with band energies (7 atoms, 48 k-points, bands at 2 k-points): 10 s on 4 vCPUs (Intel Xeon).", "Together these used 69 vCPU-minutes."]}}